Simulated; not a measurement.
{"material": "amorphous SiO₂/largely crystalline HfO₂ with an oxide layer of 75% C and 25% Al", "family": "dipole layers between amorphous silica and largely crystalline hafnia", "design": {"dopant": "C", "codopant": "Al", "share": 25}, "added_cations_1e14_per_cm2": {"Al": 1.81, "C": 5.44}, "method": "Learned potentials made this structure. NEP89 quenched the two films, and PET-MAD relaxed them, and then, with every mass set to 25 u, melted the middle of the stack at 5000 K, held it at 3200 K for 4.5 ps, cooled it to 1400 K in 9 ps and then to 100 K, and relaxed it. r²SCAN at 500 eV (PAW, Γ point, dipole correction) then relaxed it for up to 12 steps, towards 0.12 eV/Å. Atoms tagged 0 stayed where the potentials put them, and those tagged 2 moved as one body. The undoped stacks' and crystalline oxides' values were calculated beforehand in the DFT code, with the same PAW files. A threshold shift is the vacuum step of a blank, which is the same stack with a layer of HfO₂, less this stack's. In trials with C alone, no chain of bonds joined the silica to the hafnia in 12 of 16 cells. The shift of such a cell is that of two separate faces with the oxide between them, and not of a bonded gate stack. About half of the carbon was free CO₂.", "check_against_measurements": "This method missed its check: for six elements, differences between mean shifts were 0.32 V off, where 0.25 was allowed and predicting no change gives 0.44. That supports a large change's direction, and not its size. The other quantities are unchecked. Measured with Al alone, in other stacks: +40 mV for each 10¹⁴/cm² (Suarez-Segovia et al., IEEE Electron Device Letters), and +0.12 V for 0.56 nm of its oxide (Zheng et al., IEEE Transactions on Electron Devices, 2022). No measured shift was compared for C.", "limits": "There is no silicon channel, gate metal or fixed charge, and the layer was put at the interface by hand. The potentials have no explicit long-range electrostatics. PET-MAD's energies favour large dipoles more than r²SCAN's do, so it probably exaggerates differences between layers. The slab's free faces can set its gap. The melt's height is fixed by an assumed volume for each oxide, which the added thickness mostly repeats.", "note": "This is one small glass. Its step scatters from glass to glass by 0.6 to 1.2 V, depending on the layer, so only the mean of many is a prediction. A state's shares are as the DFT code divides it among the atoms, and another division would give other shares.", "zero_of_the_shifts": "The blank only adds HfO₂ to HfO₂, which should shift nothing, yet its vacuum step lies 0.26 ± 0.05 V from that of the stack with no layer, for an unknown cause. So the zero of these shifts is unsure by about that much, and those from the blank were mostly more negative than the measured ones.", "threshold_shift_of_all_cells_V": {"mean": -0.354, "standard_error": 0.119, "cells": 121, "mean_from_the_stack_with_no_layer": -0.088}, "r2SCAN": {"vacuum_step_hafnia_less_silica_eV": 1.518, "slab_gap_eV": 2.459, "highest_filled_state_shares": {"O": 0.95, "Si": 0.0, "Hf": 0.04, "C": 0.0, "Al": 0.0}, "lowest_empty_state_shares": {"O": 0.71, "Si": 0.26, "Hf": 0.02, "C": 0.01, "Al": 0.0}, "threshold_shift_V": -2.813, "largest_force_left_eV_per_angstrom": 0.36, "dopants": {"Al": {"effective_coordination_number": 3.94, "oxygen_bond_angstrom": 1.773, "share_of_its_oxygens_on_Si": 0.25, "share_of_its_oxygens_on_Hf": 0.5}, "C": {"effective_coordination_number": 2.46, "oxygen_bond_angstrom": 1.218, "share_of_its_oxygens_on_Si": 0.0, "share_of_its_oxygens_on_Hf": 0.4}}, "Si_O_Si_bridges": 44, "oxygens_on_one_Si": 8, "O_O_bonds": 0}, "structure_from_the_learned_potentials": {"cell_angstrom": [10.5, 10.5, 30.0], "elements": "O O Si O O O O Si O O O Si O O O Si O Si Si O O O O O O O Si O Si Si O O O Si O O Si O Si O Si O O O O Si O O Si O Si O O O O Si O O Si O O Si Si O O Si Si O Si Si O O O O Hf O O O O O O O O O Hf Hf O Hf Hf O O Hf O Hf O O O Hf O Hf Hf O O O O O O Hf Hf O O O Hf Hf O O Hf O Hf O O Hf O O O Hf O O O O Hf Hf O Hf O O O Hf O O O O Hf Hf O O C O O O O O Al C O Al O O O C O C O O C C O", "tags": "10001001100001100100101100100110101011111001100111110011100001001111001122121112221222121112211211212121222122111212121122221221111222112111212111111111111111111111111", "positions_angstrom": [[8.863, 9.619, 9.386], [10.329, 9.98, 5.593], [3.38, 1.358, 6.296], [6.757, 5.049, 8.49], [1.05, 9.782, 9.884], [6.169, 8.656, 5.792], [4.841, 9.188, 7.975], [3.773, 7.458, 10.777], [5.982, 5.921, 13.679], [3.032, 5.545, 5.367], [8.821, 7.913, 5.668], [7.364, 7.682, 6.336], [7.902, 3.769, 6.521], [6.505, 9.043, 10.034], [6.13, 3.198, 13.451], [0.332, 0.782, 6.411], [10.494, 8.426, 7.701], [4.189, 2.011, 9.298], [10.331, 9.633, 8.79], [9.469, 2.91, 8.517], [9.693, 3.824, 11.083], [4.723, 3.605, 9.117], [0.463, 1.586, 14.766], [5.326, 0.849, 9.591], [10.488, 4.592, 6.812], [1.016, 7.548, 5.402], [10.437, 3.191, 9.797], [3.54, 8.05, 6.03], [9.413, 3.357, 6.956], [6.943, 7.177, 14.256], [0.536, 1.813, 10.447], [0.295, 0.471, 8.014], [3.017, 1.54, 10.361], [10.304, 8.426, 6.071], [4.494, 6.286, 9.803], [1.853, 0.997, 5.975], [1.449, 8.658, 11.993], [8.047, 7.589, 13.144], [6.7, 2.5, 14.872], [8.059, 4.764, 12.849], [1.667, 0.645, 10.634], [9.912, 2.078, 6.089], [6.963, 6.157, 6.032], [6.034, 4.704, 11.184], [0.947, 4.386, 9.279], [3.625, 4.202, 6.134], [1.872, 6.428, 7.533], [2.128, 7.553, 10.948], [7.816, 8.373, 9.422], [4.017, 9.013, 10.322], [5.513, 4.952, 9.65], [1.879, 10.277, 12.04], [3.558, 1.579, 7.903], [3.666, 2.724, 5.444], [6.15, 0.978, 14.939], [5.166, 9.726, 9.452], [4.32, 7.306, 12.275], [4.324, 0.111, 5.829], [2.386, 6.914, 6.049], [5.187, 4.408, 6.501], [7.48, 7.823, 7.935], [9.166, 7.486, 11.986], [4.714, 9.126, 6.373], [2.556, 3.998, 7.357], [1.935, 7.997, 13.452], [9.583, 4.599, 12.457], [6.461, 4.612, 12.751], [6.117, 3.47, 16.038], [6.7, 4.818, 6.878], [1.29, 4.928, 7.769], [10.135, 6.162, 12.291], [8.441, 7.333, 10.524], [6.37, 5.738, 24.568], [1.12, 8.492, 22.808], [0.896, 0.29, 20.484], [1.112, 5.765, 22.616], [3.015, 1.089, 15.912], [7.76, 1.759, 10.994], [2.855, 5.974, 14.82], [4.624, 8.494, 22.796], [4.623, 0.519, 22.611], [6.371, 0.488, 24.564], [6.434, 4.437, 20.88], [2.868, 5.74, 24.562], [9.873, 9.612, 23.105], [8.118, 1.775, 24.201], [9.779, 9.742, 21.018], [8.119, 7.024, 24.198], [4.787, 0.426, 20.514], [2.833, 10.15, 20.963], [9.543, 1.558, 20.144], [4.62, 1.777, 24.195], [4.619, 3.243, 22.805], [2.293, 1.85, 18.129], [1.152, 8.037, 19.928], [9.87, 8.177, 24.633], [7.764, 10.386, 12.358], [6.408, 5.232, 16.835], [6.368, 8.18, 24.62], [2.69, 5.499, 17.278], [4.62, 7.029, 24.189], [6.282, 9.602, 20.916], [6.368, 2.93, 24.629], [2.789, 3.557, 17.249], [1.116, 3.24, 22.805], [9.867, 5.735, 24.568], [8.126, 8.489, 22.808], [9.963, 3.347, 19.416], [9.865, 4.359, 23.098], [9.867, 2.928, 24.626], [6.406, 1.571, 20.407], [3.504, 8.755, 15.806], [0.961, 6.116, 20.316], [2.867, 4.36, 23.098], [7.324, 6.726, 15.74], [2.873, 8.179, 24.619], [9.893, 6.577, 17.022], [9.873, 0.487, 24.577], [3.851, 7.504, 14.178], [4.584, 5.993, 16.828], [2.868, 2.929, 24.625], [2.873, 9.612, 23.094], [8.126, 0.514, 22.62], [4.621, 5.764, 22.612], [6.493, 5.208, 18.815], [1.118, 1.776, 24.197], [2.874, 0.488, 24.562], [10.309, 8.619, 11.973], [3.518, 8.783, 18.046], [2.5, 5.537, 19.287], [9.846, 3.522, 15.859], [6.37, 4.361, 23.099], [8.116, 3.236, 22.805], [1.117, 7.026, 24.197], [10.265, 4.483, 20.997], [10.094, 7.19, 15.088], [8.117, 5.764, 22.616], [7.947, 0.341, 20.498], [1.41, 2.282, 19.824], [8.959, 8.261, 17.77], [1.116, 0.517, 22.616], [0.037, 2.678, 17.48], [6.377, 9.612, 23.094], [0.904, 6.123, 14.267], [10.293, 5.555, 18.75], [7.857, 9.552, 16.341], [7.758, 0.819, 11.669], [8.323, 2.532, 14.955], [3.36, 2.503, 14.111], [8.673, 4.84, 16.696], [1.338, 7.31, 17.287], [1.32, 10.387, 18.453], [1.739, 8.639, 18.407], [8.25, 9.312, 17.56], [7.979, 3.706, 19.429], [6.306, 9.883, 15.57], [3.943, 1.216, 18.876], [9.914, 10.051, 14.429], [10.493, 4.228, 13.752], [6.97, 4.432, 19.775], [5.89, 8.449, 14.458], [3.206, 1.816, 15.017], [7.966, 10.107, 18.492], [0.768, 5.085, 16.066], [4.08, 9.023, 16.936], [10.421, 0.563, 14.592], [5.236, 9.56, 16.948]]}, "structure_after_r2SCAN": {"cell_angstrom": [10.5, 10.5, 30.0], "elements": "O O Si O O O O Si O O O Si O O O Si O Si Si O O O O O O O Si O Si Si O O O Si O O Si O Si O Si O O O O Si O O Si O Si O O O O Si O O Si O O Si Si O O Si Si O Si Si O O O O Hf O O O O O O O O O Hf Hf O Hf Hf O O Hf O Hf O O O Hf O Hf Hf O O O O O O Hf Hf O O O Hf Hf O O Hf O Hf O O Hf O O O Hf O O O O Hf Hf O Hf O O O Hf O O O O Hf Hf O O C O O O O O Al C O Al O O O C O C O O C C O", "tags": "10001001100001100100101100100110101011111001100111110011100001001111001122121112221222121112211211212121222122111212121122221221111222112111212111111111111111111111111", "positions_angstrom": [[8.849, 9.672, 9.34], [10.329, 9.98, 5.593], [3.38, 1.358, 6.296], [6.757, 5.049, 8.49], [1.064, 9.793, 9.854], [6.169, 8.656, 5.792], [4.841, 9.188, 7.975], [3.775, 7.418, 10.773], [6.04, 5.932, 13.71], [3.032, 5.545, 5.367], [8.821, 7.913, 5.668], [7.364, 7.682, 6.336], [7.902, 3.769, 6.521], [6.525, 9.065, 10.031], [6.018, 3.23, 13.224], [0.332, 0.782, 6.411], [10.494, 8.426, 7.701], [4.189, 2.011, 9.303], [10.331, 9.633, 8.79], [9.469, 2.91, 8.517], [9.527, 3.78, 10.931], [4.723, 3.605, 9.117], [0.38, 1.576, 14.425], [5.315, 0.84, 9.57], [10.488, 4.592, 6.812], [1.016, 7.548, 5.402], [10.444, 3.168, 9.775], [3.54, 8.05, 6.03], [9.413, 3.357, 6.956], [7.002, 7.295, 14.133], [0.547, 1.818, 10.464], [0.295, 0.471, 8.014], [3.013, 1.536, 10.352], [10.304, 8.426, 6.071], [4.457, 6.295, 9.701], [1.853, 0.997, 5.975], [1.487, 8.617, 11.994], [7.991, 7.615, 12.905], [6.56, 2.476, 14.628], [8.037, 4.792, 12.79], [1.671, 0.632, 10.646], [9.912, 2.078, 6.089], [6.963, 6.157, 6.032], [6.043, 4.836, 11.12], [0.958, 4.37, 9.274], [3.625, 4.202, 6.134], [1.872, 6.428, 7.533], [2.133, 7.556, 10.877], [7.824, 8.409, 9.394], [4.053, 8.989, 10.36], [5.489, 4.984, 9.61], [1.89, 10.251, 12.028], [3.558, 1.579, 7.903], [3.666, 2.724, 5.444], [5.929, 0.994, 14.648], [5.165, 9.716, 9.466], [4.317, 7.127, 12.238], [4.324, 0.111, 5.829], [2.386, 6.914, 6.049], [5.187, 4.408, 6.501], [7.48, 7.823, 7.935], [9.202, 7.477, 11.864], [4.714, 9.126, 6.373], [2.556, 3.998, 7.357], [1.941, 7.899, 13.391], [9.515, 4.581, 12.283], [6.439, 4.668, 12.676], [6.002, 3.468, 15.778], [6.7, 4.818, 6.878], [1.29, 4.928, 7.769], [10.117, 6.106, 12.04], [8.506, 7.335, 10.39], [6.211, 5.729, 24.068], [0.961, 8.483, 22.307], [0.762, 0.249, 20.002], [0.953, 5.755, 22.116], [2.929, 1.081, 15.44], [7.628, 1.775, 10.967], [2.756, 5.711, 14.524], [4.465, 8.485, 22.295], [4.463, 0.51, 22.11], [6.211, 0.479, 24.063], [6.26, 4.388, 20.376], [2.708, 5.73, 24.062], [9.714, 9.603, 22.605], [7.959, 1.766, 23.7], [9.626, 9.732, 20.51], [7.96, 7.015, 23.697], [4.648, 0.397, 20.024], [2.679, 10.126, 20.451], [9.4, 1.568, 19.695], [4.461, 1.768, 23.694], [4.46, 3.234, 22.305], [2.183, 1.834, 17.674], [0.982, 8.073, 19.402], [9.711, 8.168, 24.132], [7.948, 10.491, 12.419], [6.36, 5.274, 16.417], [6.209, 8.17, 24.119], [2.548, 5.475, 16.828], [4.461, 7.02, 23.689], [6.146, 9.591, 20.391], [6.209, 2.92, 24.129], [2.707, 3.563, 16.763], [0.957, 3.231, 22.304], [9.708, 5.726, 24.068], [7.967, 8.48, 22.307], [9.834, 3.321, 18.99], [9.706, 4.35, 22.597], [9.707, 2.918, 24.125], [6.243, 1.566, 19.905], [3.489, 8.773, 15.518], [0.776, 6.174, 19.873], [2.707, 4.351, 22.597], [7.422, 6.927, 15.633], [2.714, 8.169, 24.118], [9.692, 6.633, 16.601], [9.714, 0.478, 24.076], [3.946, 7.23, 14.237], [4.537, 6.216, 16.145], [2.708, 2.919, 24.124], [2.714, 9.602, 22.594], [7.966, 0.504, 22.119], [4.462, 5.755, 22.112], [6.33, 5.239, 18.347], [0.959, 1.766, 23.696], [2.715, 0.478, 24.061], [10.344, 8.599, 11.891], [3.422, 8.748, 17.75], [2.288, 5.552, 18.803], [9.716, 3.492, 15.476], [6.211, 4.351, 22.599], [7.957, 3.227, 22.305], [0.958, 7.017, 23.696], [10.113, 4.499, 20.498], [9.921, 7.086, 14.627], [7.958, 5.754, 22.116], [7.795, 0.358, 20.042], [1.291, 2.255, 19.355], [9.082, 8.49, 17.296], [0.956, 0.508, 22.116], [-0.078, 2.655, 17.052], [6.217, 9.603, 22.594], [0.864, 6.069, 13.986], [10.076, 5.653, 18.308], [7.834, 9.655, 15.872], [7.782, 0.884, 11.693], [8.181, 2.455, 14.641], [3.22, 2.575, 13.688], [8.488, 4.815, 16.219], [1.223, 7.338, 16.741], [1.22, 10.406, 17.902], [1.592, 8.653, 17.89], [8.264, 9.453, 17.089], [7.837, 3.731, 18.916], [6.193, 9.932, 15.31], [3.831, 1.2, 18.359], [10.2, 9.853, 14.442], [10.49, 4.139, 13.477], [6.821, 4.418, 19.295], [5.887, 8.485, 14.239], [3.097, 1.852, 14.575], [7.884, 10.215, 18.005], [0.615, 5.082, 15.784], [4.034, 9.011, 16.678], [10.524, 0.454, 14.443], [5.194, 9.54, 16.728]]}, "run_times": ["melt and quench of 2 cells with the learned potential PET-MAD, 64 runs (167 atoms): 2,160 to 5,905 s each on 4 vCPUs (AMD EPYC, Intel Xeon).", "r²SCAN relaxation, 125 runs (167 atoms): 148 to 845 s each on 16 vCPUs (AMD EPYC, Intel Xeon).", "HSE06 single point, 4 runs (167 atoms): 375 to 515 s each on 16 vCPUs (AMD EPYC)."]}